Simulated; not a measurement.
{"formula": "NbSe2", "space_group": "P6_3mc", "property": "electric field gradients and quadrupole couplings", "method": {"name": "r²SCAN+rVV10", "program": "dft", "known_error": "In our tests on 74 crystals, none a known magnet or with a U, 83 quadrupole couplings lay typically 10% from the measured ones, but small ones can be far off, and in four salts with nearly degenerate d orbitals Fe's Mössbauer splittings were mostly 1.6 to 3 times too large."}, "notes": ["The gradients are for atoms at rest. Vzz is the tensor's principal value of largest size. A coupling is the size of eQVzz/h, for the isotope's tabulated quadrupole moment Q (Stone, IAEA, INDC(NDS)-0833, 2021). A site's number counts its element's sites in the structure's order.", "The gradients are those of the magnetic state, whose order, uneven filling of the orbitals or slight distortion can give a site a gradient or an asymmetry that the structure's symmetry forbids. Where it makes a site's atoms differ, the largest is given. An NQR line leaves out the hyperfine field of that order, which would split it.", "The remaining notes are on the crystal's structure and ground state.", "r²SCAN+rVV10 can give a metal moments that are too large, or that the real one lacks, and can choose the wrong order."], "caution": "Some of these results are doubtful; see the notes after them.", "values": {"sites": {"Nb1": {"Vzz_1e21_V_per_m2": -7.71, "asymmetry": 0.0, "Vzz_axis": "along c", "isotope": "93Nb", "quadrupole_coupling_size_MHz": 59.7, "highest_NQR_line_MHz": 9.95}, "Nb2": {"Vzz_1e21_V_per_m2": -7.78, "asymmetry": 0.0, "Vzz_axis": "along c", "isotope": "93Nb", "quadrupole_coupling_size_MHz": 60.2, "highest_NQR_line_MHz": 10.0}, "Se1": {"Vzz_1e21_V_per_m2": -5.62, "asymmetry": 0.0}, "Se2": {"Vzz_1e21_V_per_m2": -6.13, "asymmetry": 0.0}, "Se3": {"Vzz_1e21_V_per_m2": -5.81, "asymmetry": 0.0}, "Se4": {"Vzz_1e21_V_per_m2": -6.54, "asymmetry": 0.0}}}, "structure": {"cell": {"a": 3.474, "c": 25.715}, "sites": [["Nb", "2b", "1/3", "2/3", 0], ["Nb", "2b", "1/3", "2/3", 0.2487], ["Se", "2a", 0, 0, 0.0646], ["Se", "2a", 0, 0, 0.435], ["Se", "2b", "1/3", "2/3", 0.684], ["Se", "2b", "1/3", "2/3", 0.8137]], "relaxed_in": "r²SCAN+rVV10", "starting_structure": "a calculated one from the Alexandria database"}, "ground_state": {"method": "r²SCAN+rVV10", "program": "dft", "energy_above_hull_meV_per_atom": 0, "magnetic_order": "ferromagnetic", "kind_of_order_is_decided_in_this_method": false}, "notes_on_the_results": {"notes": ["By Löwdin's projections, Nb1's d orbitals hold 4.07 electrons, and dxy + dx²−y² − (dxz + dyz)/2 − dz² is −0.02, with z along the axis of Vzz; Nb2's d orbitals hold 4.07 electrons, and dxy + dx²−y² − (dxz + dyz)/2 − dz² is −0.02, with z along the axis of Vzz. These counts move charge from anions to cations, so they compare only between sites with like neighbours, and to about 0.03 electron. A positive imbalance makes Vzz more positive, but uneven p orbitals, which aren't counted, often outweigh it.", "At Se1, Se2, Se3 and Se4, a coarser mesh of k-points may change the gradient by up to a quarter, or by 0.04 × 10²¹ V/m² where it is small.", "The remaining notes are on the crystal's structure and ground state.", "The crystal's relaxation moved far from the starting structure.", "The crystal's relaxation began in space group C222_1 with 12 atoms in the primitive cell, and didn't keep that symmetry, though it ended within 0.03 Å of some that it had lacked.", "The magnetic order is undecided, since the lowest states are too close to rank with confidence."]}, "run_times": {"this_property": ["r²SCAN+rVV10 single point with electric field gradients, 2 runs (12 atoms, spin-polarised): 2.1 min (720 k-points) and 3.6 min (320 k-points) on 16 vCPUs.", "r²SCAN+rVV10 single point (12 atoms, 320 k-points, spin-polarised): 81 s on 16 vCPUs (AMD EPYC).", "Together these used 1.9 vCPU-hours."]}}